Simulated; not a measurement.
{"material": "amorphous Mg₀.₆Sr₀.₄O₁ on 4H-SiC", "family": "amorphous insulators on GaN and silicon carbide", "design": {"channel": "4H-SiC", "host": "Mg", "guest": "Sr", "share": 0.4, "nitrogen": 0}, "what": "one periodic stack of amorphous Mg₀.₆Sr₀.₄O₁ and 4H-SiC(0001), with two interfaces", "formula": "Mg33Sr22C120H24O67Si120", "method": "Quenched from the melt with the learned potential PET-MAD, and partly relaxed in r²SCAN with the channel's inner planes held. The barriers use this stack's line-up, HSE06 edges for the channel, and dielectric-dependent PBE0 edges for the vibrating glass. The channel is two mirrored halves, whose backs are capped with hydrogen and face each other across a gap.", "check_against_measurements": {"summary": "Barriers for holes were compared with 18 photoemission values from three groups, mostly of simple oxides on GaN. A change of insulator within one group's values was 0.63 eV off, against 1.03 eV for predicting no change, but among the metal oxides alone it was hardly better than predicting no change. Barriers for electrons failed the same check (1.6 eV off, no better than no change), and oxynitrides, the interface's own dipole and the other properties are unchecked.", "properties": {"barrier for holes": {"bar": "missed, with an error in a change of 0.63 eV, where 0.5 was allowed and predicting no change gives 1.03", "least_change_taken_as_resolved": "0.65 eV"}}, "failed": {"barrier for electrons": "an error in a change of 1.63 eV, against a bar of 0.50 and 1.60 for predicting no change"}}, "known_limit": "Against 12 measured cases on GaN and SiC, ten of this method's conduction edges were within about 0.8 eV, as often high as low. MgO's was about 3 eV too low, and that of an oxide of Al and Ti 1.5 eV too high. So a change in the barrier for electrons between insulators was no better than predicting none.", "caveats": ["By our own rule, a cell is partly crystallised if its cations' strongest Bragg peak is over half a perfect crystal's. Glassy ones have 0.15 to 0.4 of it, and some lie between.", "The hybrid's gaps of these glasses can miss those of real films by about 2 eV either way. Silica's is 9.9 eV against a measured 8.9 (Afanas'ev and Stesmans, 2000), and MgO's barriers on GaN are 2.3 eV for holes and 0.1 for electrons, against a measured 1.2 and 2.8 (Supardan and colleagues, 2019)."], "why_null": "On GaN, this method put the conduction edge about 3 eV too low for MgO, and 1.5 eV too high for an oxide of Al and Ti, so it gives no barrier for electrons for insulators like those.", "quench_ps": 13.8, "partly_crystallised": false, "strongest_bragg_peak_of_the_cations": 0.192, "barriers_ev": {"electrons": null, "holes": 2.271}, "r2scan_gap_at_one_k_point_ev": 1.305, "largest_force_left_ev_angstrom": 0.071, "structure_from_learned_potential": {"lattice_angstrom": [[9.228, 5.328, 0.0], [-9.228, 5.328, 0.0], [0.0, 0.0, 49.251]], "sites_fractional": [["Si", 0.0025, 0.5011, 0.5559], ["Si", 0.1585, 0.8288, 0.5564], ["Si", 0.9962, 0.9976, 0.5576], ["Si", 0.1669, 0.3397, 0.5587], ["Si", 0.3326, 0.6691, 0.5575], ["Si", 0.3326, 0.166, 0.5498], ["Si", 0.498, 0.5025, 0.5598], ["Si", 0.6699, 0.8358, 0.5576], ["Si", 0.4986, 0.9985, 0.5582], ["Si", 0.6664, 0.3299, 0.5576], ["Si", 0.8298, 0.6669, 0.5567], ["Si", 0.833, 0.1679, 0.5576], ["C", 0.1669, 0.6679, 0.543], ["C", 0.331, 0.9974, 0.544], ["C", 0.1654, 0.1684, 0.5451], ["C", 0.3334, 0.5016, 0.5447], ["C", 0.5007, 0.8347, 0.5445], ["C", 0.5006, 0.335, 0.545], ["C", 0.6631, 0.6654, 0.5443], ["C", 0.8348, 0.0026, 0.5438], ["C", 0.6642, 0.1647, 0.5443], ["C", 0.8313, 0.4982, 0.5441], ["C", 0.9965, 0.8336, 0.5434], ["C", 0.9999, 0.3328, 0.5439], ["Si", 0.1666, 0.6666, 0.5053], ["Si", 0.3332, 0.9987, 0.5049], ["Si", 0.1655, 0.1671, 0.5053], ["Si", 0.3336, 0.5009, 0.5062], ["Si", 0.5004, 0.8336, 0.506], ["Si", 0.5012, 0.3349, 0.5053], ["Si", 0.6654, 0.6665, 0.506], ["Si", 0.8333, 0.0001, 0.5057], ["Si", 0.6666, 0.1661, 0.5058], ["Si", 0.833, 0.4995, 0.5057], ["Si", 0.9986, 0.8329, 0.5054], ["Si", 0.0001, 0.3333, 0.5057], ["C", 0.1667, 0.5, 0.4926], ["C", 0.3333, 0.8333, 0.4926], ["C", 0.1667, 1.0, 0.4926], ["C", 0.3333, 0.3333, 0.4926], ["C", 0.5, 0.6667, 0.4926], ["C", 0.5, 0.1667, 0.4926], ["C", 0.6667, 0.5, 0.4926], ["C", 0.8333, 0.8333, 0.4926], ["C", 0.6667, 1.0, 0.4926], ["C", 0.8333, 0.3333, 0.4926], ["C", 0.0, 0.6667, 0.4926], ["C", 0.0, 0.1667, 0.4926], ["Si", 0.1667, 0.5, 0.4542], ["Si", 0.3333, 0.8333, 0.4542], ["Si", 0.1667, 1.0, 0.4542], ["Si", 0.3333, 0.3333, 0.4542], ["Si", 0.5, 0.6667, 0.4542], ["Si", 0.5, 0.1667, 0.4542], ["Si", 0.6667, 0.5, 0.4542], ["Si", 0.8333, 0.8333, 0.4542], ["Si", 0.6667, 1.0, 0.4542], ["Si", 0.8333, 0.3333, 0.4542], ["Si", 0.0, 0.6667, 0.4542], ["Si", 0.0, 0.1667, 0.4542], ["C", 0.1667, 0.6667, 0.4414], ["C", 0.3333, 0.0, 0.4414], ["C", 0.1667, 0.1667, 0.4414], ["C", 0.3333, 0.5, 0.4414], ["C", 0.5, 0.8333, 0.4414], ["C", 0.5, 0.3333, 0.4414], ["C", 0.6667, 0.6667, 0.4414], ["C", 0.8333, 0.0, 0.4414], ["C", 0.6667, 0.1667, 0.4414], ["C", 0.8333, 0.5, 0.4414], ["C", 0.0, 0.8333, 0.4414], ["C", 0.0, 0.3333, 0.4414], ["Si", 0.1667, 0.6667, 0.403], ["Si", 0.3333, 0.0, 0.403], ["Si", 0.1667, 0.1667, 0.403], ["Si", 0.3333, 0.5, 0.403], ["Si", 0.5, 0.8333, 0.403], ["Si", 0.5, 0.3333, 0.403], ["Si", 0.6667, 0.6667, 0.403], ["Si", 0.8333, 0.0, 0.403], ["Si", 0.6667, 0.1667, 0.403], ["Si", 0.8333, 0.5, 0.403], ["Si", 0.0, 0.8333, 0.403], ["Si", 0.0, 0.3333, 0.403], ["C", 1.0, 0.5, 0.3904], ["C", 0.1667, 0.8333, 0.3904], ["C", 0.0, 0.0, 0.3904], ["C", 0.1667, 0.3333, 0.3904], ["C", 0.3333, 0.6667, 0.3904], ["C", 0.3333, 0.1667, 0.3904], ["C", 0.5, 0.5, 0.3904], ["C", 0.6667, 0.8333, 0.3904], ["C", 0.5, 1.0, 0.3904], ["C", 0.6667, 0.3333, 0.3904], ["C", 0.8333, 0.6667, 0.3904], ["C", 0.8333, 0.1667, 0.3904], ["Si", 1.0, 0.5, 0.3519], ["Si", 0.1667, 0.8333, 0.3519], ["Si", 0.0, 0.0, 0.3519], ["Si", 0.1667, 0.3333, 0.3519], ["Si", 0.3333, 0.6667, 0.3519], ["Si", 0.3333, 0.1667, 0.3519], ["Si", 0.5, 0.5, 0.3519], ["Si", 0.6667, 0.8333, 0.3519], ["Si", 0.5, 1.0, 0.3519], ["Si", 0.6667, 0.3333, 0.3519], ["Si", 0.8333, 0.6667, 0.3519], ["Si", 0.8333, 0.1667, 0.3519], ["C", 0.1667, 0.6667, 0.3391], ["C", 0.3333, 0.0, 0.3391], ["C", 0.1667, 0.1667, 0.3391], ["C", 0.3333, 0.5, 0.3391], ["C", 0.5, 0.8333, 0.3391], ["C", 0.5, 0.3333, 0.3391], ["C", 0.6667, 0.6667, 0.3391], ["C", 0.8333, 0.0, 0.3391], ["C", 0.6667, 0.1667, 0.3391], ["C", 0.8333, 0.5, 0.3391], ["C", 0.0, 0.8333, 0.3391], ["C", 0.0, 0.3333, 0.3391], ["H", 0.1667, 0.6667, 0.3174], ["H", 0.3333, 0.0, 0.3174], ["H", 0.1667, 0.1667, 0.3174], ["H", 0.3333, 0.5, 0.3174], ["H", 0.5, 0.8333, 0.3174], ["H", 0.5, 0.3333, 0.3174], ["H", 0.6667, 0.6667, 0.3174], ["H", 0.8333, 0.0, 0.3174], ["H", 0.6667, 0.1667, 0.3174], ["H", 0.8333, 0.5, 0.3174], ["H", 0.0, 0.8333, 0.3174], ["H", 0.0, 0.3333, 0.3174], ["Si", 0.0055, 0.5037, 0.9983], ["Si", 0.1693, 0.8357, 0.9989], ["Si", 0.002, 0.005, 0.0009], ["Si", 0.1675, 0.3347, 0.001], ["Si", 0.3365, 0.6666, 0.9977], ["Si", 0.335, 0.1722, 0.9999], ["Si", 0.503, 0.501, 0.0001], ["Si", 0.6695, 0.8351, 0.0007], ["Si", 0.5021, 0.0002, 0.0006], ["Si", 0.6673, 0.3331, 0.0001], ["Si", 0.8355, 0.6711, 0.0005], ["Si", 0.835, 0.1692, 0.9995], ["C", 0.1712, 0.67, 0.0114], ["C", 0.3344, 0.0021, 0.0122], ["C", 0.1683, 0.169, 0.0135], ["C", 0.3363, 0.502, 0.0125], ["C", 0.5007, 0.8325, 0.0125], ["C", 0.5022, 0.3356, 0.013], ["C", 0.6687, 0.6679, 0.0129], ["C", 0.8346, 0.0027, 0.0133], ["C", 0.6683, 0.1673, 0.0128], ["C", 0.8365, 0.5032, 0.012], ["C", 0.003, 0.8361, 0.0123], ["C", 0.0005, 0.3359, 0.0125], ["Si", 0.1677, 0.6673, 0.0504], ["Si", 0.3332, 0.0001, 0.0508], ["Si", 0.167, 0.1671, 0.0514], ["Si", 0.3339, 0.5007, 0.0509], ["Si", 0.4996, 0.8327, 0.0509], ["Si", 0.5002, 0.3337, 0.0512], ["Si", 0.6668, 0.6666, 0.0513], ["Si", 0.8334, 0.0008, 0.0513], ["Si", 0.6671, 0.1668, 0.0511], ["Si", 0.8341, 0.5006, 0.0507], ["Si", 0.0008, 0.8336, 0.051], ["Si", 0.9997, 0.3338, 0.0509], ["C", 0.1667, 0.5, 0.0638], ["C", 0.3333, 0.8333, 0.0638], ["C", 0.1667, 1.0, 0.0638], ["C", 0.3333, 0.3333, 0.0638], ["C", 0.5, 0.6667, 0.0638], ["C", 0.5, 0.1667, 0.0638], ["C", 0.6667, 0.5, 0.0638], ["C", 0.8333, 0.8333, 0.0638], ["C", 0.6667, 1.0, 0.0638], ["C", 0.8333, 0.3333, 0.0638], ["C", 0.0, 0.6667, 0.0638], ["C", 0.0, 0.1667, 0.0638], ["Si", 0.1667, 0.5, 0.1022], ["Si", 0.3333, 0.8333, 0.1022], ["Si", 0.1667, 1.0, 0.1022], ["Si", 0.3333, 0.3333, 0.1022], ["Si", 0.5, 0.6667, 0.1022], ["Si", 0.5, 0.1667, 0.1022], ["Si", 0.6667, 0.5, 0.1022], ["Si", 0.8333, 0.8333, 0.1022], ["Si", 0.6667, 1.0, 0.1022], ["Si", 0.8333, 0.3333, 0.1022], ["Si", 0.0, 0.6667, 0.1022], ["Si", 0.0, 0.1667, 0.1022], ["C", 0.1667, 0.6667, 0.1151], ["C", 0.3333, 0.0, 0.1151], ["C", 0.1667, 0.1667, 0.1151], ["C", 0.3333, 0.5, 0.1151], ["C", 0.5, 0.8333, 0.1151], ["C", 0.5, 0.3333, 0.1151], ["C", 0.6667, 0.6667, 0.1151], ["C", 0.8333, 0.0, 0.1151], ["C", 0.6667, 0.1667, 0.1151], ["C", 0.8333, 0.5, 0.1151], ["C", 0.0, 0.8333, 0.1151], ["C", 0.0, 0.3333, 0.1151], ["Si", 0.1667, 0.6667, 0.1534], ["Si", 0.3333, 0.0, 0.1534], ["Si", 0.1667, 0.1667, 0.1534], ["Si", 0.3333, 0.5, 0.1534], ["Si", 0.5, 0.8333, 0.1534], ["Si", 0.5, 0.3333, 0.1534], ["Si", 0.6667, 0.6667, 0.1534], ["Si", 0.8333, 0.0, 0.1534], ["Si", 0.6667, 0.1667, 0.1534], ["Si", 0.8333, 0.5, 0.1534], ["Si", 0.0, 0.8333, 0.1534], ["Si", 0.0, 0.3333, 0.1534], ["C", 1.0, 0.5, 0.166], ["C", 0.1667, 0.8333, 0.166], ["C", 0.0, 0.0, 0.166], ["C", 0.1667, 0.3333, 0.166], ["C", 0.3333, 0.6667, 0.166], ["C", 0.3333, 0.1667, 0.166], ["C", 0.5, 0.5, 0.166], ["C", 0.6667, 0.8333, 0.166], ["C", 0.5, 1.0, 0.166], ["C", 0.6667, 0.3333, 0.166], ["C", 0.8333, 0.6667, 0.166], ["C", 0.8333, 0.1667, 0.166], ["Si", 1.0, 0.5, 0.2045], ["Si", 0.1667, 0.8333, 0.2045], ["Si", 0.0, 0.0, 0.2045], ["Si", 0.1667, 0.3333, 0.2045], ["Si", 0.3333, 0.6667, 0.2045], ["Si", 0.3333, 0.1667, 0.2045], ["Si", 0.5, 0.5, 0.2045], ["Si", 0.6667, 0.8333, 0.2045], ["Si", 0.5, 1.0, 0.2045], ["Si", 0.6667, 0.3333, 0.2045], ["Si", 0.8333, 0.6667, 0.2045], ["Si", 0.8333, 0.1667, 0.2045], ["C", 0.1667, 0.6667, 0.2173], ["C", 0.3333, 0.0, 0.2173], ["C", 0.1667, 0.1667, 0.2173], ["C", 0.3333, 0.5, 0.2173], ["C", 0.5, 0.8333, 0.2173], ["C", 0.5, 0.3333, 0.2173], ["C", 0.6667, 0.6667, 0.2173], ["C", 0.8333, 0.0, 0.2173], ["C", 0.6667, 0.1667, 0.2173], ["C", 0.8333, 0.5, 0.2173], ["C", 0.0, 0.8333, 0.2173], ["C", 0.0, 0.3333, 0.2173], ["H", 0.1667, 0.6667, 0.239], ["H", 0.3333, 0.0, 0.239], ["H", 0.1667, 0.1667, 0.239], ["H", 0.3333, 0.5, 0.239], ["H", 0.5, 0.8333, 0.239], ["H", 0.5, 0.3333, 0.239], ["H", 0.6667, 0.6667, 0.239], ["H", 0.8333, 0.0, 0.239], ["H", 0.6667, 0.1667, 0.239], ["H", 0.8333, 0.5, 0.239], ["H", 0.0, 0.8333, 0.239], ["H", 0.0, 0.3333, 0.239], ["Mg", 0.8444, 0.5028, 0.6032], ["O", 0.4537, 0.5872, 0.7946], ["O", 0.6151, 0.6484, 0.9087], ["Sr", 0.5278, 0.7135, 0.6251], ["Sr", 0.4658, 0.9604, 0.6629], ["O", 0.5279, 0.8703, 0.8193], ["O", 0.2132, 0.623, 0.8272], ["Sr", 0.6473, 0.735, 0.8249], ["O", 0.6726, 0.8344, 0.9675], ["Sr", 0.6394, 0.332, 0.8403], ["Sr", 0.2275, 0.705, 0.9246], ["Mg", 0.8406, 0.0165, 0.6113], ["O", 0.4387, 0.0947, 0.702], ["O", 0.4082, 0.8226, 0.8858], ["Mg", 0.8331, 0.1731, 0.7215], ["O", 0.7709, 0.4788, 0.9165], ["Mg", 0.1528, 0.4108, 0.7414], ["O", 0.1668, 0.3464, 0.5915], ["Mg", 0.8167, 0.0451, 0.6679], ["O", 0.502, 0.9954, 0.9673], ["O", 0.0079, 0.5037, 0.5888], ["O", 0.6464, 0.6716, 0.7357], ["Sr", 0.8434, 0.6679, 0.8846], ["Mg", 0.3522, 0.7044, 0.7905], ["O", 0.8296, 0.2389, 0.6853], ["Mg", 0.6627, 0.9904, 0.95], ["O", 0.9881, 0.0672, 0.6478], ["Sr", 0.0821, 0.6994, 0.7317], ["O", 0.6743, 0.6925, 0.6708], ["O", 0.6716, 0.3365, 0.9673], ["Mg", 0.1349, 0.3627, 0.8921], ["O", 0.5674, 0.3848, 0.7626], ["Mg", 0.4971, 0.9837, 0.7259], ["O", 0.2567, 0.9742, 0.6385], ["Sr", 0.3577, 0.1855, 0.7407], ["Mg", 0.6378, 0.2524, 0.6908], ["O", 0.0306, 0.7223, 0.6832], ["O", 0.7477, 0.2602, 0.8021], ["O", 0.8258, 0.5334, 0.641], ["Mg", 0.3844, 0.7576, 0.8482], ["O", 0.6813, 0.9873, 0.6378], ["O", 0.6872, 0.8462, 0.59], ["O", 0.6357, 0.2279, 0.6482], ["Mg", 0.0118, 0.1748, 0.949], ["O", 0.4186, 0.8557, 0.7581], ["O", 0.0558, 0.4489, 0.6469], ["Mg", 0.5261, 0.0256, 0.8939], ["O", 0.1521, 0.8278, 0.5888], ["O", 0.6829, 0.4495, 0.6994], ["O", 0.3261, 0.6737, 0.5904], ["Mg", 0.6547, 0.1382, 0.613], ["O", 0.0807, 0.5103, 0.8964], ["Mg", 0.4609, 0.4959, 0.885], ["O", 0.8318, 0.6628, 0.5893], ["O", 0.5076, 0.5065, 0.9663], ["Mg", 0.5848, 0.7946, 0.8877], ["O", 0.0072, 0.512, 0.9653], ["Mg", 0.3553, 0.6871, 0.731], ["Sr", 0.9914, 0.5077, 0.797], ["Mg", 0.7132, 0.3271, 0.7661], ["O", 0.9892, 0.2198, 0.7464], ["O", 0.3111, 0.3955, 0.9124], ["Sr", 0.8397, 0.3012, 0.9085], ["O", 0.1966, 0.5789, 0.764], ["Mg", 0.1607, 0.5106, 0.6119], ["Sr", 0.1683, 0.992, 0.682], ["Mg", 0.491, 0.5193, 0.7613], ["O", 0.8348, 0.1604, 0.9659], ["O", 0.7783, 0.8914, 0.8648], ["O", 0.3969, 0.0754, 0.9146], ["O", 0.0026, 0.0105, 0.9678], ["Mg", 0.662, 0.6768, 0.9468], ["O", 0.1649, 0.332, 0.9681], ["Mg", 0.8505, 0.3675, 0.6541], ["Sr", 0.2064, 0.1781, 0.6189], ["Sr", 0.5201, 0.3349, 0.9313], ["O", 0.1335, 0.9587, 0.7334], ["O", 0.4956, 0.4949, 0.5925], ["O", 0.669, 0.3258, 0.591], ["Sr", 0.5603, 0.3924, 0.6314], ["Sr", 0.9906, 0.8175, 0.6242], ["Mg", 0.8372, 0.5062, 0.9526], ["O", 0.0583, 0.3254, 0.8538], ["Mg", 0.0576, 0.5194, 0.8565], ["O", 0.8363, 0.6809, 0.966], ["Mg", 0.7164, 0.5302, 0.7362], ["O", 0.3403, 0.1782, 0.967], ["O", 0.8248, 0.9925, 0.7062], ["O", 0.6648, 0.1619, 0.7409], ["Mg", 0.8676, 0.98, 0.8999], ["O", 0.9979, 0.0021, 0.5907], ["Sr", 0.4704, 0.4896, 0.6933], ["O", 0.0051, 0.1794, 0.9098], ["O", 0.8853, 0.5347, 0.8464], ["Mg", 0.152, 0.6302, 0.6694], ["Mg", 0.3517, 0.0208, 0.9517], ["O", 0.3312, 0.4039, 0.7358], ["O", 0.4684, 0.6309, 0.8584], ["Mg", 0.3268, 0.4769, 0.9489], ["Mg", 0.3055, 0.8498, 0.6118], ["O", 0.8236, 0.1652, 0.5906], ["Sr", 0.2274, 0.1259, 0.8919], ["O", 0.4939, 0.827, 0.7044], ["O", 0.486, 0.9982, 0.5913], ["O", 0.3318, 0.3328, 0.6581], ["Sr", 0.6352, 0.0207, 0.7815], ["O", 0.3363, 0.6534, 0.9644], ["O", 0.6698, 0.1839, 0.8719], ["O", 0.1707, 0.847, 0.9645], ["O", 0.6827, 0.9826, 0.9118], ["O", 0.416, 0.3271, 0.862], ["Mg", 0.6626, 0.7982, 0.7037], ["Mg", 0.8144, 0.6179, 0.6755], ["Sr", 0.2922, 0.4235, 0.8288], ["Sr", 0.8108, 0.1261, 0.8439], ["O", 0.8723, 0.5282, 0.7567], ["O", 0.9926, 0.8908, 0.9103], ["Sr", 0.11, 0.3158, 0.6766], ["Mg", 0.0043, 0.858, 0.9484], ["O", 0.3105, 0.726, 0.6426], ["Sr", 0.9373, 0.973, 0.7454], ["O", 0.1895, 0.5505, 0.7064]]}, "structure_after_r2scan": {"lattice_angstrom": [[9.228, 5.328, 0.0], [-9.228, 5.328, 0.0], [0.0, 0.0, 49.251]], "sites_fractional": [["Si", 0.0029, 0.4995, 0.5558], ["Si", 0.1574, 0.8271, 0.5559], ["Si", 0.996, 0.996, 0.5571], ["Si", 0.1665, 0.3378, 0.5586], ["Si", 0.3319, 0.6671, 0.5571], ["Si", 0.332, 0.1643, 0.549], ["Si", 0.4968, 0.4996, 0.5595], ["Si", 0.6689, 0.8337, 0.5569], ["Si", 0.4966, 0.996, 0.5574], ["Si", 0.6644, 0.3269, 0.557], ["Si", 0.8286, 0.6651, 0.5564], ["Si", 0.8319, 0.1659, 0.5573], ["C", 0.1663, 0.6663, 0.5429], ["C", 0.3298, 0.9958, 0.5436], ["C", 0.165, 0.167, 0.545], ["C", 0.3328, 0.4998, 0.5447], ["C", 0.4997, 0.8328, 0.5443], ["C", 0.4998, 0.3333, 0.5447], ["C", 0.6621, 0.6633, 0.5441], ["C", 0.8341, 0.0012, 0.5436], ["C", 0.6633, 0.1626, 0.5441], ["C", 0.8311, 0.4966, 0.5442], ["C", 0.9953, 0.8317, 0.5432], ["C", 0.9993, 0.3311, 0.544], ["Si", 0.1664, 0.6662, 0.5053], ["Si", 0.3329, 0.9985, 0.5046], ["Si", 0.1656, 0.1669, 0.5051], ["Si", 0.3335, 0.5007, 0.5062], ["Si", 0.5004, 0.8332, 0.5059], ["Si", 0.5009, 0.3345, 0.505], ["Si", 0.6651, 0.666, 0.5059], ["Si", 0.8332, 0.9999, 0.5057], ["Si", 0.6666, 0.1656, 0.5057], ["Si", 0.8331, 0.4991, 0.5058], ["Si", 0.9982, 0.8324, 0.5053], ["Si", 0.0001, 0.3331, 0.5058], ["C", 0.1667, 0.5, 0.4926], ["C", 0.3333, 0.8333, 0.4926], ["C", 0.1667, 1.0, 0.4926], ["C", 0.3333, 0.3333, 0.4926], ["C", 0.5, 0.6667, 0.4926], ["C", 0.5, 0.1667, 0.4926], ["C", 0.6667, 0.5, 0.4926], ["C", 0.8333, 0.8333, 0.4926], ["C", 0.6667, 1.0, 0.4926], ["C", 0.8333, 0.3333, 0.4926], ["C", 0.0, 0.6667, 0.4926], ["C", 0.0, 0.1667, 0.4926], ["Si", 0.1667, 0.5, 0.4542], ["Si", 0.3333, 0.8333, 0.4542], ["Si", 0.1667, 1.0, 0.4542], ["Si", 0.3333, 0.3333, 0.4542], ["Si", 0.5, 0.6667, 0.4542], ["Si", 0.5, 0.1667, 0.4542], ["Si", 0.6667, 0.5, 0.4542], ["Si", 0.8333, 0.8333, 0.4542], ["Si", 0.6667, 1.0, 0.4542], ["Si", 0.8333, 0.3333, 0.4542], ["Si", 0.0, 0.6667, 0.4542], ["Si", 0.0, 0.1667, 0.4542], ["C", 0.1667, 0.6667, 0.4414], ["C", 0.3333, 0.0, 0.4414], ["C", 0.1667, 0.1667, 0.4414], ["C", 0.3333, 0.5, 0.4414], ["C", 0.5, 0.8333, 0.4414], ["C", 0.5, 0.3333, 0.4414], ["C", 0.6667, 0.6667, 0.4414], ["C", 0.8333, 0.0, 0.4414], ["C", 0.6667, 0.1667, 0.4414], ["C", 0.8333, 0.5, 0.4414], ["C", 0.0, 0.8333, 0.4414], ["C", 0.0, 0.3333, 0.4414], ["Si", 0.1667, 0.6667, 0.403], ["Si", 0.3333, 0.0, 0.403], ["Si", 0.1667, 0.1667, 0.403], ["Si", 0.3333, 0.5, 0.403], ["Si", 0.5, 0.8333, 0.403], ["Si", 0.5, 0.3333, 0.403], ["Si", 0.6667, 0.6667, 0.403], ["Si", 0.8333, 0.0, 0.403], ["Si", 0.6667, 0.1667, 0.403], ["Si", 0.8333, 0.5, 0.403], ["Si", 0.0, 0.8333, 0.403], ["Si", 0.0, 0.3333, 0.403], ["C", 1.0, 0.5, 0.3904], ["C", 0.1667, 0.8333, 0.3904], ["C", 0.0, 0.0, 0.3904], ["C", 0.1667, 0.3333, 0.3904], ["C", 0.3333, 0.6667, 0.3904], ["C", 0.3333, 0.1667, 0.3904], ["C", 0.5, 0.5, 0.3904], ["C", 0.6667, 0.8333, 0.3904], ["C", 0.5, 1.0, 0.3904], ["C", 0.6667, 0.3333, 0.3904], ["C", 0.8333, 0.6667, 0.3904], ["C", 0.8333, 0.1667, 0.3904], ["Si", 1.0, 0.5, 0.3519], ["Si", 0.1667, 0.8333, 0.3519], ["Si", 0.0, 0.0, 0.3519], ["Si", 0.1667, 0.3333, 0.3519], ["Si", 0.3333, 0.6667, 0.3519], ["Si", 0.3333, 0.1667, 0.3519], ["Si", 0.5, 0.5, 0.3519], ["Si", 0.6667, 0.8333, 0.3519], ["Si", 0.5, 1.0, 0.3519], ["Si", 0.6667, 0.3333, 0.3519], ["Si", 0.8333, 0.6667, 0.3519], ["Si", 0.8333, 0.1667, 0.3519], ["C", 0.1667, 0.6667, 0.3391], ["C", 0.3333, 0.0, 0.3391], ["C", 0.1667, 0.1667, 0.3391], ["C", 0.3333, 0.5, 0.3391], ["C", 0.5, 0.8333, 0.3391], ["C", 0.5, 0.3333, 0.3391], ["C", 0.6667, 0.6667, 0.3391], ["C", 0.8333, 0.0, 0.3391], ["C", 0.6667, 0.1667, 0.3391], ["C", 0.8333, 0.5, 0.3391], ["C", 0.0, 0.8333, 0.3391], ["C", 0.0, 0.3333, 0.3391], ["H", 0.1667, 0.6667, 0.3174], ["H", 0.3333, 0.0, 0.3174], ["H", 0.1667, 0.1667, 0.3174], ["H", 0.3333, 0.5, 0.3174], ["H", 0.5, 0.8333, 0.3174], ["H", 0.5, 0.3333, 0.3174], ["H", 0.6667, 0.6667, 0.3174], ["H", 0.8333, 0.0, 0.3174], ["H", 0.6667, 0.1667, 0.3174], ["H", 0.8333, 0.5, 0.3174], ["H", 0.0, 0.8333, 0.3174], ["H", 0.0, 0.3333, 0.3174], ["Si", 0.005, 0.5027, 0.9981], ["Si", 0.1689, 0.8342, 0.9991], ["Si", 0.0014, 0.004, 0.0009], ["Si", 0.1671, 0.334, 0.0009], ["Si", 0.3362, 0.666, 0.9979], ["Si", 0.3342, 0.1715, 0.9999], ["Si", 0.5021, 0.4996, 0.0002], ["Si", 0.6689, 0.8341, 0.0008], ["Si", 0.5018, 0.9992, 0.0005], ["Si", 0.6662, 0.3314, 1.0], ["Si", 0.8344, 0.6703, 0.0007], ["Si", 0.8346, 0.1685, 0.9995], ["C", 0.1704, 0.6687, 0.0114], ["C", 0.3342, 0.0014, 0.012], ["C", 0.1678, 0.1683, 0.0134], ["C", 0.3356, 0.5009, 0.0124], ["C", 0.5005, 0.832, 0.0125], ["C", 0.5018, 0.3345, 0.0129], ["C", 0.6678, 0.667, 0.0129], ["C", 0.8342, 0.002, 0.0132], ["C", 0.6679, 0.1665, 0.0127], ["C", 0.8358, 0.5021, 0.0117], ["C", 0.0025, 0.8353, 0.0123], ["C", 0.0002, 0.3352, 0.0123], ["Si", 0.1675, 0.667, 0.0504], ["Si", 0.3333, 0.0, 0.0508], ["Si", 0.1669, 0.167, 0.0513], ["Si", 0.3338, 0.5004, 0.0509], ["Si", 0.4995, 0.8326, 0.0509], ["Si", 0.5001, 0.3335, 0.0511], ["Si", 0.6666, 0.6663, 0.0513], ["Si", 0.8333, 0.0007, 0.0512], ["Si", 0.6671, 0.1665, 0.051], ["Si", 0.8339, 0.5003, 0.0506], ["Si", 0.0006, 0.8335, 0.051], ["Si", 0.9995, 0.3336, 0.0508], ["C", 0.1667, 0.5, 0.0638], ["C", 0.3333, 0.8333, 0.0638], ["C", 0.1667, 1.0, 0.0638], ["C", 0.3333, 0.3333, 0.0638], ["C", 0.5, 0.6667, 0.0638], ["C", 0.5, 0.1667, 0.0638], ["C", 0.6667, 0.5, 0.0638], ["C", 0.8333, 0.8333, 0.0638], ["C", 0.6667, 1.0, 0.0638], ["C", 0.8333, 0.3333, 0.0638], ["C", 0.0, 0.6667, 0.0638], ["C", 0.0, 0.1667, 0.0638], ["Si", 0.1667, 0.5, 0.1022], ["Si", 0.3333, 0.8333, 0.1022], ["Si", 0.1667, 1.0, 0.1022], ["Si", 0.3333, 0.3333, 0.1022], ["Si", 0.5, 0.6667, 0.1022], ["Si", 0.5, 0.1667, 0.1022], ["Si", 0.6667, 0.5, 0.1022], ["Si", 0.8333, 0.8333, 0.1022], ["Si", 0.6667, 1.0, 0.1022], ["Si", 0.8333, 0.3333, 0.1022], ["Si", 0.0, 0.6667, 0.1022], ["Si", 0.0, 0.1667, 0.1022], ["C", 0.1667, 0.6667, 0.1151], ["C", 0.3333, 0.0, 0.1151], ["C", 0.1667, 0.1667, 0.1151], ["C", 0.3333, 0.5, 0.1151], ["C", 0.5, 0.8333, 0.1151], ["C", 0.5, 0.3333, 0.1151], ["C", 0.6667, 0.6667, 0.1151], ["C", 0.8333, 0.0, 0.1151], ["C", 0.6667, 0.1667, 0.1151], ["C", 0.8333, 0.5, 0.1151], ["C", 0.0, 0.8333, 0.1151], ["C", 0.0, 0.3333, 0.1151], ["Si", 0.1667, 0.6667, 0.1534], ["Si", 0.3333, 0.0, 0.1534], ["Si", 0.1667, 0.1667, 0.1534], ["Si", 0.3333, 0.5, 0.1534], ["Si", 0.5, 0.8333, 0.1534], ["Si", 0.5, 0.3333, 0.1534], ["Si", 0.6667, 0.6667, 0.1534], ["Si", 0.8333, 0.0, 0.1534], ["Si", 0.6667, 0.1667, 0.1534], ["Si", 0.8333, 0.5, 0.1534], ["Si", 0.0, 0.8333, 0.1534], ["Si", 0.0, 0.3333, 0.1534], ["C", 1.0, 0.5, 0.166], ["C", 0.1667, 0.8333, 0.166], ["C", 0.0, 0.0, 0.166], ["C", 0.1667, 0.3333, 0.166], ["C", 0.3333, 0.6667, 0.166], ["C", 0.3333, 0.1667, 0.166], ["C", 0.5, 0.5, 0.166], ["C", 0.6667, 0.8333, 0.166], ["C", 0.5, 1.0, 0.166], ["C", 0.6667, 0.3333, 0.166], ["C", 0.8333, 0.6667, 0.166], ["C", 0.8333, 0.1667, 0.166], ["Si", 1.0, 0.5, 0.2045], ["Si", 0.1667, 0.8333, 0.2045], ["Si", 0.0, 0.0, 0.2045], ["Si", 0.1667, 0.3333, 0.2045], ["Si", 0.3333, 0.6667, 0.2045], ["Si", 0.3333, 0.1667, 0.2045], ["Si", 0.5, 0.5, 0.2045], ["Si", 0.6667, 0.8333, 0.2045], ["Si", 0.5, 1.0, 0.2045], ["Si", 0.6667, 0.3333, 0.2045], ["Si", 0.8333, 0.6667, 0.2045], ["Si", 0.8333, 0.1667, 0.2045], ["C", 0.1667, 0.6667, 0.2173], ["C", 0.3333, 0.0, 0.2173], ["C", 0.1667, 0.1667, 0.2173], ["C", 0.3333, 0.5, 0.2173], ["C", 0.5, 0.8333, 0.2173], ["C", 0.5, 0.3333, 0.2173], ["C", 0.6667, 0.6667, 0.2173], ["C", 0.8333, 0.0, 0.2173], ["C", 0.6667, 0.1667, 0.2173], ["C", 0.8333, 0.5, 0.2173], ["C", 0.0, 0.8333, 0.2173], ["C", 0.0, 0.3333, 0.2173], ["H", 0.1667, 0.6667, 0.239], ["H", 0.3333, 0.0, 0.239], ["H", 0.1667, 0.1667, 0.239], ["H", 0.3333, 0.5, 0.239], ["H", 0.5, 0.8333, 0.239], ["H", 0.5, 0.3333, 0.239], ["H", 0.6667, 0.6667, 0.239], ["H", 0.8333, 0.0, 0.239], ["H", 0.6667, 0.1667, 0.239], ["H", 0.8333, 0.5, 0.239], ["H", 0.0, 0.8333, 0.239], ["H", 0.0, 0.3333, 0.239], ["Mg", 0.8412, 0.4969, 0.6018], ["O", 0.4621, 0.5866, 0.7942], ["O", 0.6143, 0.6459, 0.9091], ["Sr", 0.5249, 0.7088, 0.6231], ["Sr", 0.4575, 0.9468, 0.6628], ["O", 0.562, 0.8984, 0.8248], ["O", 0.2223, 0.6308, 0.8269], ["Sr", 0.6552, 0.7419, 0.8249], ["O", 0.6718, 0.8325, 0.9676], ["Sr", 0.643, 0.338, 0.8451], ["Sr", 0.2221, 0.6999, 0.9263], ["Mg", 0.8377, 0.0101, 0.6104], ["O", 0.4554, 0.0817, 0.7039], ["O", 0.4077, 0.8181, 0.8861], ["Mg", 0.8347, 0.1541, 0.7214], ["O", 0.7696, 0.4767, 0.9166], ["Mg", 0.154, 0.4131, 0.7403], ["O", 0.1679, 0.343, 0.5916], ["Mg", 0.8084, 0.033, 0.6666], ["O", 0.5014, 0.9939, 0.9671], ["O", 0.0085, 0.5019, 0.5888], ["O", 0.6861, 0.68, 0.7355], ["Sr", 0.8463, 0.67, 0.8856], ["Mg", 0.3252, 0.661, 0.7874], ["O", 0.8204, 0.2235, 0.6853], ["Mg", 0.6619, 0.9872, 0.9505], ["O", 0.9765, 0.0502, 0.6464], ["Sr", 0.0917, 0.6923, 0.7333], ["O", 0.6765, 0.6791, 0.6681], ["O", 0.6704, 0.3332, 0.967], ["Mg", 0.1309, 0.3602, 0.8921], ["O", 0.5566, 0.3659, 0.757], ["Mg", 0.5092, 0.9643, 0.7271], ["O", 0.2523, 0.9663, 0.6384], ["Sr", 0.3485, 0.1951, 0.731], ["Mg", 0.6365, 0.2399, 0.6884], ["O", 0.0254, 0.7117, 0.6834], ["O", 0.7204, 0.2588, 0.8039], ["O", 0.8255, 0.5181, 0.64], ["Mg", 0.3936, 0.76, 0.8483], ["O", 0.6727, 0.9771, 0.6369], ["O", 0.6858, 0.8426, 0.5893], ["O", 0.6317, 0.2165, 0.6471], ["Mg", 0.0121, 0.1734, 0.9496], ["O", 0.393, 0.8143, 0.7564], ["O", 0.0553, 0.4316, 0.6475], ["Mg", 0.5239, 0.021, 0.8952], ["O", 0.1507, 0.826, 0.5883], ["O", 0.6766, 0.4349, 0.6969], ["O", 0.3252, 0.671, 0.5901], ["Mg", 0.6496, 0.1279, 0.6119], ["O", 0.0771, 0.5074, 0.897], ["Mg", 0.4599, 0.4957, 0.8855], ["O", 0.8275, 0.6581, 0.5891], ["O", 0.5066, 0.5041, 0.9663], ["Mg", 0.5869, 0.793, 0.8884], ["O", 0.0059, 0.5106, 0.9649], ["Mg", 0.3675, 0.6661, 0.7263], ["Sr", 0.969, 0.4983, 0.7998], ["Mg", 0.7077, 0.3109, 0.7651], ["O", 0.0309, 0.2126, 0.734], ["O", 0.3083, 0.3952, 0.9123], ["Sr", 0.8384, 0.2966, 0.9121], ["O", 0.1515, 0.5301, 0.7689], ["Mg", 0.1592, 0.5065, 0.6121], ["Sr", 0.15, 0.9797, 0.6802], ["Mg", 0.5153, 0.532, 0.7604], ["O", 0.8341, 0.1599, 0.9657], ["O", 0.7853, 0.887, 0.8658], ["O", 0.3941, 0.0727, 0.9149], ["O", 0.0016, 0.0088, 0.9678], ["Mg", 0.6604, 0.6749, 0.9475], ["O", 0.1649, 0.3318, 0.9679], ["Mg", 0.8493, 0.3515, 0.6524], ["Sr", 0.1969, 0.1735, 0.6203], ["Sr", 0.5184, 0.333, 0.932], ["O", 0.1429, 0.955, 0.7332], ["O", 0.4931, 0.4879, 0.5926], ["O", 0.6643, 0.3201, 0.5906], ["Sr", 0.5607, 0.3811, 0.6307], ["Sr", 0.9873, 0.8131, 0.6227], ["Mg", 0.8345, 0.5059, 0.9532], ["O", 0.0622, 0.3294, 0.853], ["Mg", 0.0627, 0.5229, 0.8573], ["O", 0.8347, 0.6799, 0.9661], ["Mg", 0.7227, 0.517, 0.7335], ["O", 0.338, 0.1765, 0.9669], ["O", 0.8323, 0.9806, 0.7036], ["O", 0.6771, 0.1262, 0.7465], ["Mg", 0.8682, 0.9767, 0.9011], ["O", 0.9988, 0.0008, 0.5903], ["Sr", 0.4759, 0.4864, 0.6905], ["O", 0.0052, 0.1769, 0.9101], ["O", 0.8925, 0.5431, 0.8468], ["Mg", 0.1414, 0.6165, 0.6692], ["Mg", 0.3498, 0.0186, 0.9523], ["O", 0.3612, 0.4737, 0.7337], ["O", 0.4746, 0.6307, 0.8578], ["Mg", 0.3273, 0.4767, 0.9492], ["Mg", 0.3016, 0.8422, 0.611], ["O", 0.8219, 0.1613, 0.5905], ["Sr", 0.2229, 0.1253, 0.8939], ["O", 0.5088, 0.8152, 0.7029], ["O", 0.4805, 0.9935, 0.5906], ["O", 0.3092, 0.2825, 0.6666], ["Sr", 0.5344, 0.0169, 0.7888], ["O", 0.3369, 0.6533, 0.9646], ["O", 0.6718, 0.1836, 0.8744], ["O", 0.1699, 0.8441, 0.9647], ["O", 0.6829, 0.9788, 0.9122], ["O", 0.4134, 0.3253, 0.8626], ["Mg", 0.6768, 0.7867, 0.702], ["Mg", 0.8157, 0.6047, 0.6741], ["Sr", 0.2965, 0.4242, 0.8296], ["Sr", 0.8003, 0.1165, 0.8451], ["O", 0.8667, 0.5108, 0.7562], ["O", 0.9952, 0.8898, 0.9112], ["Sr", 0.0956, 0.2975, 0.6808], ["Mg", 0.0044, 0.8555, 0.9493], ["O", 0.2996, 0.7128, 0.6419], ["Sr", 0.9344, 0.9532, 0.7435], ["O", 0.1796, 0.5501, 0.7065]]}, "definitions": "The barrier for holes is the channel's valence edge less the insulator's, and that for electrons is the insulator's conduction edge less the channel's. By our own rule, the glass's valence edge passes over one filled level for every 20 anions, which in oxides usually puts it 0.2 to 0.7 eV under the highest, and with nitrogen can put it further. Its conduction edge passes over up to as many empty levels that are spread over fewer than ten atoms.", "run_times": ["r²SCAN and HSE06 on the channel's crystal (8 atoms): 8 s on 16 vCPUs (Intel Xeon).", "melt, quench and vibrations of the glass with PET-MAD, 6 runs (120 atoms): 2,006 to 2,578 s each on 4 vCPUs (AMD EPYC).", "r²SCAN relaxation of the glass in the DFT code, 6 runs (120 atoms): 99 to 518 s each on 16 vCPUs (AMD EPYC, Intel Xeon).", "levels of the glass in the DFT code, once with HSE06 and twice with dielectric-dependent PBE0, 6 runs (120 atoms): 334 to 900 s each on 16 vCPUs (AMD EPYC, Intel Xeon).", "melt and quench of the insulator on the channel with PET-MAD, 10 runs (290 atoms): 905 to 1,876 s each on 16 vCPUs (AMD EPYC, Intel Xeon).", "r²SCAN relaxation of the stack in the DFT code, 10 runs (386 atoms): 209 to 1,220 s each on 16 vCPUs (AMD EPYC, Intel Xeon)."]}